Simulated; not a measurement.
{"formula": "Mg4NiRh", "space_group": "P4/mmm", "property": "Bader charges", "method": {"name": "r²SCAN, with Bader's analysis of the density", "program": "our DFT code", "known_error": "In our tests on over 100 crystals, our DFT code's and VASP's mean charges of an element differed by 0.01 e in the median, and by about 0.3 e at most, in perchlorates, where our DFT code's match a calculation with all the electrons."}, "notes": ["A Bader charge is not an oxidation state: in a salt it's usually smaller, and in an alloy it also counts how the atoms share the space.", "Our own script averages the atoms' charges, and gives any maximum of the density on a bond between two like atoms of a non-metal or metalloid to those atoms.", "Electrons between the atoms, as in an electride, count as an atom's unless the density has a maximum there."], "caution": "The crystal's structure or ground state is in some doubt; see the notes after the results.", "structure": {"cell": {"a": 3.132, "c": 10.244}, "sites": [["Mg", "2g", 0, 0, 0.3576], ["Mg", "2h", 0.5, 0.5, 0.1421], ["Ni", "1a", 0, 0, 0], ["Rh", "1d", 0.5, 0.5, 0.5]], "relaxed_in": "r²SCAN", "starting_structure": "a calculated one from the Alexandria database"}, "values": {"mean_charges_e": {"Mg": 1.43, "Ni": -2.78, "Rh": -2.96}, "mean_basin_volumes_Å3": {"Mg": 7.2, "Ni": 35.0, "Rh": 36.8}}, "ground_state": {"method": "r²SCAN", "program": "our DFT code", "energy_above_hull_meV_per_atom": 28, "magnetic_order": "antiferromagnetic", "kind_of_order_is_decided_in_this_method": false}, "notes_on_the_results": {"notes": ["The remaining notes are on the crystal's structure and ground state.", "The magnetic order is undecided, since the lowest states are too close to rank with confidence. DFT often gives a metal weak moments that the real one lacks, so this one's may not be real."]}, "run_times": {"this_property": ["Our DFT code, r²SCAN single point with Bader charges (12 atoms, 484 k-points, spin-polarised): 14 s on 16 vCPUs (AMD EPYC)."]}}